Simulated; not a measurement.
{"formula": "AlSnSbO6", "space_group": "P-31c", "property": "point defect", "of": {"defect": "Nb on Sn's site"}, "method": {"name": "HSE06 supercell at one k-point, with the atoms held where r²SCAN left them after a search in PBEsol, and corrected for its size", "program": "VASP 6.6.1, with our DFT code for the band gap and the permittivities, and pydefect 0.10.1 for the correction"}, "notes": ["Charges from +1 to −1 were calculated, in a supercell of 72 atoms whose images lie 10.0 Å apart. There, at one mean-value k-point, away from Γ, VASP relaxed nine defect structures with PBEsol, and then, with r²SCAN, the best at each charge that the defect held. A relaxation stops, often at its first step in the second functional, once it is predicted to gain under 4 meV more in the first or 8 meV in the second, and that gain is counted. One that runs out of steps may have up to 50 meV left. The size correction (after Kumagai and Oba) uses a static permittivity of 10.7 to 12.3 by axis.", "Only the nearest neighbours are listed, so longer bonds may be left out.", "The remaining notes are on the crystal's structure and ground state.", "The gap in r²SCAN is typically 20 to 30% too narrow, by our tests."], "caution": "Some of these results are doubtful; see the notes after them.", "values": {"host_band_gap_eV": 3.56, "stable_charges": [1, 0], "further_charges_may_be_stable": true, "transition_levels": [{"charges": "+1/0", "above_valence_band_eV": null, "below_conduction_band_eV": null}]}, "structure": {"cell": {"a": 4.997, "c": 8.867}, "sites": [["Al", "2c", "1/3", "2/3", 0.25], ["Sn", "2b", 0, 0, 0], ["Sb", "2d", "2/3", "1/3", 0.25], ["O", "12i", 0.0113, 0.3521, 0.1323]], "relaxed_in": "r²SCAN", "starting_structure": "a calculated one from the Alexandria database"}, "ground_state": {"method": "r²SCAN", "program": "our DFT code", "energy_above_hull_meV_per_atom": 42, "magnetic_order": "none"}, "notes_on_the_results": {"notes": ["VASP then ran HSE06 on two of the defect's structures and on the perfect cell, with the atoms held. Those are the states that were stable in r²SCAN or might become so, with any other spin that lay lowest in PBEsol but that neither of the two could hold, and the hybrid hasn't tested any other charge. The valence-band top is the perfect cell's highest level, moved by r²SCAN's step from its k-point to the true top, and the gap of 3.6 eV is HSE06's by our DFT code. These values leave out spin–orbit coupling, which hardly changes the ground state's gap.", "As the Fermi level rises through the gap, the defect's charge goes from +1 to 0. (+1/0) isn't settled: at a charge of 0, the study in r²SCAN, with self-interaction taken out, traps its electron, and the hybrid binds it less than that study does, and by under 0.6 eV if at all, on a structure from that study. It isn't known whether the defect can turn negative.", "Counting from the valence-band top, the study from r²SCAN's energies, in the same gap, has (+1/0) at 3.06 eV. That study's energy at a charge of 0 isn't plain r²SCAN's, whose self-interaction tends to spread a carrier. The trapped electron's energy is taken from its orbital, as calculated in the same structure without that carrier.", "At a charge of +1, it has 6 O at 2.04 Å, where Sn had 6 O at 2.09 Å.", "With self-interaction taken out, the study in r²SCAN traps an electron 0.51 eV from the conduction-band bottom, at a charge of 0. Methods can differ by half an eV or more on such a carrier, even on one structure.", "Where Nb has a partly filled d or f shell, its levels are less sure, since its structures and spins come from semilocal functionals, and a hybrid too can misplace such a shell. At a charge of −1 the extra electrons spread widely from each of the search's usual starting structures that settled in PBEsol, whose conduction band lies too low. So three distorted starting structures were relaxed again at a k-point where that band lies 1.01 eV higher. None gave a settled structure with those electrons localised in the gap. A DX centre isn't ruled out.", "These further numbers aren't settled. A state at a charge of 0 isn't counted, since a carrier is bound less than in r²SCAN with its self-interaction taken out. If it is counted, then by HSE06's own states, at +1 and 0, (+1/0) lies 0.24 eV below the conduction-band bottom.", "No starting structure put a second electron into the first one's distortion, so a state with two may lie lower than any here, which would deepen its level or add one.", "HSE06 often makes so wide a gap too narrow, by a few tenths of an eV or, in the widest, by over 2 eV, so levels may lie further from one edge or both than is given, and one just inside the true gap may be missed."], "on_the_method": {"known_error": "Twenty donors' levels were 0.13 eV from measured ones on average, but the eight deeper than 0.1 eV were 0.3 off and the worst 1.2."}}, "run_times": {"this_property": ["Our DFT code, r²SCAN single point (18 atoms, 75 k-points): 11 s on 4 vCPUs (Intel Xeon).", "Our DFT code, HSE06 single point with band energies (18 atoms, 75 k-points, bands at 1 k-point): 76 s on 16 vCPUs (Intel Xeon).", "Our DFT code, r²SCAN single point with band energies (18 atoms, 144 k-points, bands at 4 k-points): 13 s on 4 vCPUs (Intel Xeon).", "Our DFT code, r²SCAN DFPT Γ-point phonons, permittivity and Born charges with their ground state (18 atoms, 75 k-points, further k-points of its own for the field's response): 55 s on 16 vCPUs (Intel Xeon).", "pydefect, finite-size charge corrections, 14 runs: 1 to 2 s each on 4 vCPUs, summing to 27 s.", "Its runs, timed or not, include those on the perfect crystal, and the semilocal search for the defect's structures."]}}